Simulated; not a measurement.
{"formula": "La2Pd2Ge", "space_group": "C2/c", "property": "plasma frequency and Fermi velocity", "method": {"name": "r²SCAN", "program": "The DFT code and BoltzTraP2 26.3.1", "known_error": "In our tests on 28 metals, its plasma frequencies missed the measured ones by 13% in the median and were mostly too high, most of all in the magnets Fe and FeSn, at 1.7 and 2.6 times the measured."}, "notes": ["BoltzTraP2 interpolated the bands from 1944 irreducible k-points. The sums over the Fermi surface are at 300 K, without spin–orbit coupling. The plasma frequency is Drude's, unscreened. All electrons are taken to have one mean free path λ, which isn't calculated. Correlations that make electrons heavier are left out."], "caution": "The crystal's structure or ground state is in some doubt; see the notes after the results.", "structure": {"cell": {"a": 9.962, "b": 5.626, "c": 8.417, "beta": 106.32}, "sites": [["La", "8f", 0.1504, 0.1513, 0.1514], ["Pd", "8f", 0.129, 0.3724, 0.4954], ["Ge", "4e", 0, 0.6837, 0.25]], "relaxed_in": "r²SCAN", "starting_structure": "a calculated one from the Alexandria database"}, "values": {"plasma_frequency_eV": 1.5, "rms_fermi_velocity_1e5_m_per_s": 2.98, "resistivity_times_mean_free_path_1e-16_ohm_m2": 71.7, "lowest_plasma_frequency_eV": 1.02, "highest_plasma_frequency_eV": 1.91, "resistivity_times_mean_free_path_along_best_axis_1e-16_ohm_m2": 46.8, "resistivity_times_mean_free_path_along_worst_axis_1e-16_ohm_m2": 131}, "ground_state": {"method": "r²SCAN", "program": "dft", "energy_above_hull_meV_per_atom": 41, "magnetic_order": "none"}, "notes_on_the_results": {"notes": ["The plasma frequency is 1.91 eV at 17° from c, 1.43 at 17° from the normal to the bc plane and 1.02 along b, with a root mean square of 1.50. On their own k-mesh, these sums have 0.22 states per eV and atom at the Fermi level.", "The resistivity times λ is 46.8 × 10⁻¹⁶ Ω m² at 17° from c, 77.9 at 17° from the normal to the bc plane and 131 along b, with a harmonic mean of 71.7.", "The remaining notes are on the crystal's structure and ground state.", "Learned potentials relaxed some other structures of this formula and put them higher, and DFT didn't calculate them, so one may still be lower."]}, "run_times": {"this_property": ["r²SCAN single point with band energies, 8 runs (10 atoms, 200 k-points): from 18 s (bands at 93 k-points) to 44 s (bands at 972 k-points) on 16 vCPUs (AMD EPYC), summing to 4.2 min.", "BoltzTraP2, band interpolation and Boltzmann transport, 4 runs (10 atoms): from 2 s (6 bands, 277 irreducible k-points) to 14 s (6 bands, 1,944 irreducible k-points) on 4 vCPUs (AMD EPYC), summing to 23 s.", "Together these used 69 vCPU-minutes."]}}